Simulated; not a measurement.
{"formula": "CuRhS2", "space_group": "R-3m", "property": "Bader charges", "method": {"name": "r²SCAN, with Bader's analysis of the density", "program": "our DFT code", "known_error": "In our tests on over 100 crystals, our DFT code's and VASP's mean charges of an element differed by 0.01 e in the median, and by about 0.3 e at most, in perchlorates, where our DFT code's match a calculation with all the electrons."}, "notes": ["A Bader charge is not an oxidation state: in a salt it's usually smaller, and in an alloy it also counts how the atoms share the space.", "Our own script averages the atoms' charges, and gives any maximum of the density on a bond between two like atoms of a non-metal or metalloid to those atoms.", "The remaining notes are on the crystal's structure and ground state.", "r²SCAN puts Cu's and Ag's filled d levels too high, so such a compound's gap is typically 0.6 to 1.1 eV too narrow, and can close."], "structure": {"cell": {"a": 3.55, "c": 19.954}, "sites": [["Cu", "3a", 0, 0, 0], ["Rh", "3b", 0, 0, 0.5], ["S", "6c", 0, 0, 0.1068]], "relaxed_in": "r²SCAN", "starting_structure": "a calculated one from the Alexandria database"}, "values": {"mean_charges_e": {"Cu": 0.41, "Rh": 0.64, "S": -0.53}, "mean_basin_volumes_Å3": {"Cu": 19.8, "Rh": 14.0, "S": 19.4}}, "ground_state": {"method": "r²SCAN", "program": "our DFT code", "energy_above_hull_meV_per_atom": 47, "magnetic_order": "none"}, "run_times": {"this_property": ["Our DFT code, r²SCAN single point with Bader charges (4 atoms, 578 k-points): 8 s on 4 vCPUs (AMD EPYC)."]}}